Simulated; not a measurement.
{"formula": "CdGaAsS", "space_group": "R3m", "property": "effective masses", "method": {"name": "r²SCAN without spin–orbit coupling or phonons, as the bare bands' conductivity masses, averaged over each edge's carriers at 300 K", "program": "The DFT code and BoltzTraP2 26.3.1", "known_error": "In our tests against HSE06 with spin–orbit coupling, r²SCAN's mean masses were 8% off for the electrons of 12 semiconductors and 13% off for the holes of nine, which were mostly too light."}, "notes": ["A carrier's mass is the harmonic mean over directions.", "The distance to the next band is the least at one k-point, among the states within 0.1 eV of the edge.", "Spin–orbit coupling splits a degenerate valence top, and can make the holes' density-of-states mass lighter."], "values": {"electron_mass_mₑ": 0.083, "electron_masses_by_direction_mₑ": {"in the ab plane": 0.073, "along c": 0.12}, "electron_density_of_states_mass_mₑ": 0.08, "effective_density_of_conduction_states_at_300_K_per_cm3": 5.6e+17, "conduction_bottom_at": "Γ", "distance_to_the_next_conduction_band_eV": 1.09, "hole_mass_mₑ": 0.43, "hole_masses_by_direction_mₑ": {"in the ab plane": 0.31, "along c": 1.8}, "hole_density_of_states_mass_mₑ": 1.0, "effective_density_of_valence_states_at_300_K_per_cm3": 2.6e+19, "valence_top_at": "Γ", "distance_to_the_next_valence_band_eV": 0.0}, "structure": {"cell": {"a": 4.05, "c": 20.21}, "sites": [["Cd", "3a", 0, 0, 0], ["Ga", "3a", 0, 0, 0.4997], ["As", "3a", 0, 0, 0.8709], ["S", "3a", 0, 0, 0.3843]], "relaxed_in": "r²SCAN", "starting_structure": "a calculated one, made by putting other elements into a structure from the Materials Project or the Crystallography Open Database and relaxing it with the learned potential PET-OMat"}, "ground_state": {"method": "r²SCAN", "program": "dft", "energy_above_hull_meV_per_atom": 12, "magnetic_order": "none"}, "notes_on_the_results": {"notes": ["Two bands meet at the valence top.", "The remaining notes are on the crystal's structure and ground state.", "At its size, the gap in r²SCAN is typically 20 to 40% too narrow, by our tests, and can be under half the real one."]}, "run_times": {"this_property": ["r²SCAN single point with band energies, 6 runs (4 atoms, 108 k-points): from 3 s (bands at 58 k-points) to 14 s (bands at 320 k-points) on 4 vCPUs (AMD EPYC), summing to 54 s.", "BoltzTraP2, band interpolation and Boltzmann transport (4 atoms, 4 bands, 537 irreducible k-points): 16 s on 4 vCPUs (AMD EPYC).", "Together these used 4.7 vCPU-minutes."]}}